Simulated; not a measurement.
{"formula": "U(BH4)4", "space_group": "Cmcm", "property": "band gap", "method": {"name": "HSE06, without phonons or spin–orbit coupling", "program": "dft", "known_error": "We have no test on such magnets, and in our tests on four magnetic dioxides of actinides HSE06 missed the measured gap by 0.3 eV on average."}, "notes": ["The least direct gap is taken within one spin.", "Spin–orbit coupling, which is left out, splits a partly filled f shell, and may change this gap markedly.", "Coordinates of k are in the reciprocal axes of the conventional cell.", "The remaining notes are on the crystal's structure and ground state.", "A real form can lie above another if it is made at high pressure or temperature. DFT can also misrank two forms, as r²SCAN puts rutile above anatase, and hcp Co above bcc.", "A partly filled 5f shell has several states in r²SCAN, and a calculation can end in one that is up to 0.1 eV per atom above the lowest, with another gap and another ranking of the magnetic orders.", "The ground state's moments on uranium are the spins alone, without the orbital moments that spin–orbit coupling brings. The real moments on uranium, and their order, may be quite different, or they may vanish.", "r²SCAN puts the filled 5f levels of uranium too high and the empty ones too low, so the real gap may be much wider than r²SCAN's.", "r²SCAN+rVV10 can choose the wrong magnetic order, or give one to a crystal that really has none."], "caution": "The crystal's structure or ground state is in some doubt; see the notes after the results.", "structure": {"cell": {"a": 7.883, "b": 7.794, "c": 11.596}, "sites": [["U", "4c", 0, 0.1954, 0.25], ["B", "8f", 0, 0.2648, 0.0392], ["B", "8g", 0.2135, 0.9046, 0.25], ["H", "8f", 0, 0.3014, 0.5606], ["H", "8f", 0, 0.3913, 0.104], ["H", "8g", 0.1375, 0.4531, 0.25], ["H", "8g", 0.2024, 0.7474, 0.25], ["H", "16h", 0.1266, 0.182, 0.0707], ["H", "16h", 0.1475, 0.0405, 0.662]], "relaxed_in": "r²SCAN+rVV10", "starting_structure": "a calculated one from the Materials Project"}, "values": {"band_gap_eV": 3.05, "gap_type": "indirect, but nearly direct", "valence_top_at": "zone-boundary point k = (0, 0, 0.5)", "conduction_bottom_at": "Γ", "least_direct_gap_eV": 3.07, "least_direct_gap_at": "zone-boundary point k = (0, 0, 0.5)", "band_gap_with_spin_orbit_eV": null}, "ground_state": {"method": "r²SCAN+rVV10", "program": "dft", "energy_above_hull_meV_per_atom": 7, "band_gap_eV": 1.0, "band_gap_with_spin_orbit_eV": 0.9, "magnetic_order": "ferromagnetic", "kind_of_order_is_decided_in_this_method": false}, "notes_on_the_results": {"notes": ["At their nearest, the two edges' k-points lie 0.27 Å⁻¹ apart.", "Both edges belong to the majority spin.", "HSE06 with spin–orbit coupling isn't set up here for magnets. The change that the coupling makes in r²SCAN+rVV10 would leave a gap of 2.96 eV, but what it does to this partly filled shell there needn't hold in HSE06.", "The remaining notes are on the crystal's structure and ground state.", "The crystal lies 7 meV per atom above another structure of this formula, one from the Materials Project in space group P4_32_12.", "The magnetic order is undecided, since the lowest states are too close to rank with confidence."]}, "run_times": {"this_property": ["HSE06 single point with band energies, 2 runs (42 atoms, 18 k-points, bands at 5 k-points, spin-polarised): 2.7 to 5.1 min each on 16 vCPUs (AMD EPYC).", "PBEsol+U single point, 2 runs (42 atoms, 8 k-points, spin-polarised): 11 to 12 s each on 4 vCPUs (AMD EPYC).", "PBEsol+U search for the lowest filling of the orbitals (42 atoms, 8 k-points, spin-polarised, light settings): 33 s on 4 vCPUs (AMD EPYC).", "Together these used 2.2 vCPU-hours."]}}